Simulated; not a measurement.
{"formula": "Mg7Al", "space_group": "P-6m2", "property": "orbital make-up of the electronic states", "method": {"name": "r²SCAN, with Löwdin's projections of the states", "program": "our DFT code", "known_error": "In our tests on 61 crystals, our DFT code and VASP agreed within 0.05 eV on a centre and 1 point on a share nine times in ten, but another choice of orbitals often changes a share by 10 to 60% of itself, and typically moves a centre by 0.1 eV, or by 0.3 for an early metal's d and 0.7 for a metal's p."}, "notes": ["Our DFT code projects the states on free atoms' orbitals, made orthogonal by Löwdin's method, and our own script averages over energy, so counts and shares are approximate.", "A shell's centre is the mean energy of the middle 80% of its filled states, over all its element's atoms, and its marks are the means around their 10% and 90% points. Its count includes its share of the bonds, so a formally empty shell has one too.", "Energies are from the Fermi level, and states are counted down to −17 eV. A shell may have gaps between its marks, so its centre is a mean and needn't be a level. Weight in a distant band can pull a mark far out, and the centre too.", "Densities of states are of both spins, and are converged to about 5%, except beside narrow peaks and in dips. Those at the Fermi level are averaged over about 0.1 eV, so beside a steep edge they take in its tail."], "caution": "Some of these results are doubtful; see the notes after them.", "values": {"filled_shells": {"Al 3p": {"electrons_per_atom": 3.5, "centre_eV": -2.68, "lower_mark_eV": -5.1, "upper_mark_eV": -0.7}}, "states_at_the_fermi_level_per_eV_per_atom": 0.37, "mean_states_per_eV_per_atom_in_ranges_from_the_fermi_level": {"−1.5 to 0 eV": 0.36, "−0.3 to 0 eV": 0.35, "0 to 0.3 eV": 0.4, "0 to 1.5 eV": 0.43}, "shares_at_the_fermi_level_percent": {"Al 3p": 17, "the rest": 83}, "states_at_the_fermi_level_per_eV_per_atom_of_its_element": {"Al 3p": 0.49}}, "structure": {"cell": {"a": 6.275, "c": 5.063}, "sites": [["Mg", "1a", 0, 0, 0], ["Mg", "3j", 0.4977, 0.5023, 0], ["Mg", "3k", 0.8337, 0.1663, 0.5], ["Al", "1d", "1/3", "2/3", 0.5]], "relaxed_in": "r²SCAN", "starting_structure": "a calculated one from the Materials Project"}, "ground_state": {"method": "r²SCAN", "program": "our DFT code", "energy_above_hull_meV_per_atom": 21, "magnetic_order": "none"}, "notes_on_the_results": {"notes": ["Within 1.5 eV of the Fermi level the density of states, per eV and atom and averaged over about 0.1 eV, is highest (0.47) at +0.50 eV. Within 1.5 eV of the Fermi level it is lowest (0.32) at −0.40 eV.", "The rest of the states lies in shells that aren't named, such as most elements' outer s, or in no orbital, as between the atoms. At the Fermi level it is so large that the named shells are a poor description. Most metals' empty p shells aren't projected on, so their neighbours' counts and shares take in part of that weight."]}, "run_times": {"this_property": ["Our DFT code, r²SCAN single point with density of states (8 atoms, 7×7×7 k-mesh, 1,872-point k-mesh for the density of states): 25 s on 4 vCPUs (AMD EPYC)."]}}